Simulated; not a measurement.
{"formula": "RbDyO2", "space_group": "R-3m", "property": "relaxed structure and formation energy", "method": {"name": "r²SCAN", "program": "our DFT code", "known_error": "On compounds of trivalent lanthanides with 4f in the core in our tests, it missed measured volumes by 1.5% and five formation enthalpies by 0.1 eV per atom on average. Its competing phases and elements may have used any of our builds. Put on one zero, their energies agreed within 0.13 meV per atom in nine of ten, but about one magnetic run in fifty ended in another state."}, "notes": ["A learned potential took the relaxation's first steps, and DFT finished it. No distortion of lower symmetry was looked for, except any that an order of spins or orbitals brings, so the crystal may be unstable against one.", "The hull is built from a list of measured and predicted phases of these elements, in the same method. Most of those were relaxed by a learned potential and then loosely by DFT, which in a few left the potential's cell as it was.", "The formation energy is relative to bcc Rb, hcp Dy (taken without spin, though weak 5d moments would lower that metal by about 20 meV per atom in r²SCAN with 4f frozen) and O₂ molecules.", "Dy is calculated as trivalent, with its 4f electrons held in the core, so their moment and levels are left out. Its PAW file is pslibrary's, regenerated with an added f projector that was set by agreement with VASP.", "Holding 4f in the core leaves false steps in formation energy from one lanthanide to the next. In our tests against measurement, and relative to La₂O₃, the sesquioxides in plain r²SCAN are bound too weakly by 0.4 eV for each Pr, 0.25 for Nd and 0.1 for Sm, and too strongly by up to 0.1 for Tb to Er and 0.2 for Tm. Gd's and Lu's, with 4f in the valence, are 0.15 and 0.2 too weak on that scale. The steps are smaller in alloys. The energy above the hull mostly cancels these steps. A frozen 4f shell overstates the lanthanides' contraction. In our r²SCAN tests against measured cells, insulators' volumes were typically 2% too large with Pr or Nd and 1 to 2% too small with Dy to Tm, against 0.5% too large with Y, La or Lu.", "The gap in r²SCAN is usually too narrow, but the 4f levels that are left out, above all Pr's and Tb's, can really lie inside a wide gap, and make the real one narrower still."], "caution": "Some of these results are doubtful; see the notes after them.", "values": {"formation_energy_eV_per_atom": -2.976, "energy_above_hull_meV_per_atom": 0, "band_gap_eV": 4.08, "gap_is_direct": false, "least_direct_gap_eV": 4.25, "density_g_per_cm3": 6.82, "volume_Å3_per_atom": 17.04, "magnetic_order_without_4f_moments": "none", "dimensions_of_bonding": 3, "is_polar": false, "nearest_neighbours_Å": {"Dy–O": 2.31, "Rb–O": 2.91}, "neighbours": {"Rb": "6 O at 2.91 Å", "Dy": "6 O at 2.31 Å [DyO₆ octahedron, angles 82 to 98°]", "O": "3 Dy at 2.31 Å and 3 Rb at 2.91 Å"}, "shortest_distances_of_other_pairs_Å": {"Rb–Rb": 3.48, "Dy–Dy": 3.48, "Rb–Dy": 3.82}, "lowest_mixture_of_other_formulas": [{"formula": "Dy2O3", "space_group": "Ia-3", "share_of_atoms": 0.5, "formation_energy_eV_per_atom": -3.911, "structure_is_from": "the Materials Project"}, {"formula": "Rb5DyO4", "space_group": "Pmmn", "share_of_atoms": 0.5, "formation_energy_eV_per_atom": -1.819, "structure_is_from": "Alexandria"}], "energy_above_that_mixture_meV_per_atom": -110}, "measured": ["Measured at an unlisted temperature: a = 3.480 Å and c = 19.400 Å (Seeger and Hoppe, Zeitschrift für anorganische und allgemeine Chemie 365, 22, 1969; COD 1528048). The relaxed volume is 0.5% larger. In the measured cell, the relaxed fractional coordinates put every atom within 0.05 Å of its measured place.", "Measured: volume 16.96 Å³/atom (diffraction)."], "structure": {"cell": {"a": 3.478, "c": 19.527}, "sites": [["Rb", "3a", 0, 0, 0], ["Dy", "3b", 0, 0, 0.5], ["O", "6c", 0, 0, 0.2253]], "relaxed_in": "r²SCAN", "before_relaxation": {"source": "a measured one from the Crystallography Open Database", "space_group": "R-3m", "cell": {"a": 3.48, "c": 19.4}, "sites": [["Rb", "3a", 0, 0, 0], ["Dy", "3b", 0, 0, 0.5], ["O", "6c", 0, 0, 0.223]]}}, "notes_on_the_results": {"notes": ["Through its 6 O, Dy shares edges with 6 Dy. That count leaves out Rb.", "Another structure of this formula, one built by analogy with a form of CsDyO₂, in space group P6_3/mmc, lies 2 meV per atom below the crystal, which counts as a tie, and has nearly the same volume.", "The relaxed crystal is itself among the listed phases, one from the Materials Project, and the Materials Project or the COD lists a sample in its space group.", "No moments survive from a start with parallel spins.", "The band gap is indirect, from Γ to the zone-boundary point k = (0, 0.5, 1). The least direct gap lies at the zone-boundary point k = (0, 0.5, 1). Here k is in the reciprocal axes of the conventional cell."]}, "run_times": {"relaxation_and_ground_state": ["Our DFT code, r²SCAN single point, 2 runs (4 atoms): 5 s (578 k-points) and 9 s (196 k-points, spin-polarised) on 4 vCPUs.", "Our DFT code, r²SCAN relaxation (4 atoms, 196 k-points, 5 steps): 4 s on 4 vCPUs (AMD EPYC 9R45).", "Our DFT code, r²SCAN single point with band energies, 2 runs (4 atoms, 196 k-points): 5 s (bands at 99 k-points) and 6 s (bands at 19 k-points) on 4 vCPUs (Intel Xeon).", "Together these used 1.9 vCPU-minutes."]}}